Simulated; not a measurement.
{"material": "Ag(001) on TiAl-ended Ti₃AlN(001) (antiperovskite structure)", "family": "metal films on conducting carbides and nitrides", "design": {"metal": "Ag(001)", "substrate": "Ti3AlN(001):TiAl"}, "interface": "Ag(001) on TiAl-ended Ti₃AlN(001) (antiperovskite structure)", "metal_structure": "fcc", "model": "A clean film on a clean face, at 0 K. It is strained to a common cell with at least six of its atoms to a layer, and never to a smaller one or a multiple of that, even where the two lattices match, so it usually meets the face at many different sites. The work of adhesion is the work to part them, or twice the metal's surface energy if that is less. The contact angle follows from it by the Young–Dupré equation.", "method": "r²SCAN+rVV10 with PAW at 450 eV, in the DFT code. The learned potential PET-MAD searched for the face's reconstruction and the film's placing, and DFT relaxed the lowest that it found, with the ceramic's lower half held and the film's outer layers rigid. There is no dipole correction. Each material's crystal and surface energy, and an insulator's band edges, were calculated once beforehand, and aren't among this design's timed runs.", "check_against_measurements": {"summary": "The work of adhesion was compared with published wetting, mostly read at second hand (Samsonov 1980, Xiao 1996, Nicholas 1998, Frage 2002, and others). Nearly all is of liquid drops, whose works were divided by 0.78, the median ratio of the liquids' measured tensions to the calculated surface energies. Only six pairs on these crystals were scored, too few for a verdict. Changes between Ag, Cu, Co and Ni on TiN were 0.89 J/m² off, against 1.68 for predicting none. The one change of substrate was 2.7 J/m² off, against a single doubtful angle for Co on ZrN, so the least change is supported only for a change of metal. On TiN and TiC, Ag, Cu, Co and Sn came out 0.5 to 1.2 J/m² too high. Pairs that reacted in the laboratory or were disputed were left out, though some are allowed here, such as Co on TiC. The angle was not scored, and the height is unchecked. Those six are all on the rock salt structure. Two that were found later, Cu on Mo₂C and Ag on Ti₂SnC, were missed by 0.1 and 0.2 J/m². The second was calculated to wet fully, so its value is just twice silver's surface energy. The other structures are unchecked, as are films of Sb, Bi and compounds.", "properties": {"work of adhesion": {"bar": "missed, with an error in a change of 1.30 J/m² where at most 0.45 was allowed, on 4 independent changes where 8 were needed", "least_change_taken_as_resolved": "1.5 J/m²"}}}, "warnings": ["This face's ending names its highest atoms, or an ionic crystal's highest cation, which needn't make up its whole outer plane."], "work_of_adhesion_J_per_m2": 2.4, "work_to_part_J_per_m2": 2.4, "work_to_part_before_sides_relax_J_per_m2": 2.51, "work_to_part_by_PET_MAD_J_per_m2": 1.97, "given_back_as_sides_relax_J_per_m2": {"film": 0.08, "ceramic": 0.03}, "contact_angle_degrees": 31, "metal_surface_energy_J_per_m2": 1.29, "ceramic_surface_energy_mean_of_both_faces_J_per_m2": 2.02, "first_layer_above_highest_ceramic_atom_angstrom": 2.26, "first_layer_to_nearest_ceramic_atom": {"Ag–Ti": {"least_angstrom": 2.64, "mean_angstrom": 2.86, "film_atoms": 10, "film_atoms_near_the_least": 8, "near_means_within_angstrom": 0.35}, "Ag–Al": {"least_angstrom": 2.51, "mean_angstrom": 2.82, "film_atoms": 10, "film_atoms_near_the_least": 7, "near_means_within_angstrom": 0.35}, "Ag–N": {"least_angstrom": 4.51, "mean_angstrom": 4.67, "film_atoms": 10, "film_atoms_near_the_least": 9, "near_means_within_angstrom": 0.35}}, "in_the_top_angstrom_of_a_cell_of_the_bare_face": "1 Ti and 1 Al", "area_angstrom2": 84.2, "film_principal_strains": [0.0072, 0.0072], "angle_as_laid_between_film_shortest_in_plane_bond_and_face_shortest_repeat_degrees": 8.1, "k_mesh": [3, 3, 1], "crystals": ["Ti₃AlN is indexed in Pm-3m, with a = 4.105 Å, as DFT relaxed it. It started from the Materials Project's entry mp-10675, which PET-MAD relaxed first."], "structure_relaxed_by_PET_MAD": {"cell_angstrom": [[4.105, 8.209, 0.0], [-8.209, 4.105, 0.0], [0.0, 0.0, 25.861]], "elements": ["Ti", "Ti", "Ti", "Ti", "Ti", "Al", "Al", "Al", "Al", "Al", "Ti", "Ti", "Ti", "Ti", "Ti", "Ti", "Ti", "Ti", "Ti", "Ti", "N", "N", "N", "N", "N", "Ti", "Ti", "Ti", "Ti", "Ti", "Al", "Al", "Al", "Al", "Al", "Ti", "Ti", "Ti", "Ti", "Ti", "Ti", "Ti", "Ti", "Ti", "Ti", "N", "N", "N", "N", "N", "Ag", "Ag", "Ag", "Ag", "Ag", "Ag", "Ag", "Ag", "Ag", "Ag", "Ag", "Ag", "Ag", "Ag", "Ag", "Ag", "Ag", "Ag", "Ag", "Ag", "Ag", "Ag", "Ag", "Ag", "Ag", "Ag", "Ag", "Ag", "Ag", "Ag", "Ag", "Ag", "Ag", "Ag", "Ag", "Ag", "Ag", "Ag", "Ag", "Ag"], "positions_angstrom": [[-2.055, 1.998, 11.838], [-2.106, 6.257, 11.824], [-2.158, 10.185, 11.851], [-6.107, 6.207, 11.809], [2.178, 6.129, 11.843], [-4.131, 4.086, 11.846], [-4.115, 8.189, 11.627], [-4.065, 12.349, 11.749], [-0.021, 4.132, 11.848], [0.02, 8.177, 11.793], [-2.06, 4.102, 9.854], [-2.034, 8.2, 9.75], [-6.15, 4.098, 9.787], [2.033, 4.115, 9.758], [2.06, 8.21, 9.794], [-4.108, 2.047, 9.825], [-4.117, 6.125, 9.761], [-4.1, 10.269, 9.735], [-0.004, 2.072, 9.81], [-0.001, 6.146, 9.806], [-2.056, 2.054, 9.776], [-2.056, 6.147, 9.766], [-2.047, 10.254, 9.78], [-6.166, 6.159, 9.756], [2.054, 6.164, 9.776], [-2.052, 2.052, 7.698], [-2.052, 6.157, 7.698], [-2.052, 10.262, 7.698], [-6.157, 6.157, 7.698], [2.052, 6.157, 7.698], [-4.105, 4.105, 7.698], [-4.105, 8.209, 7.698], [0.0, 0.0, 7.698], [0.0, 4.105, 7.698], [0.0, 8.209, 7.698], [-2.052, 4.105, 5.819], [-2.052, 8.21, 5.819], [-6.157, 4.105, 5.819], [2.052, 4.105, 5.819], [2.052, 8.21, 5.819], [-4.104, 2.052, 5.82], [-4.104, 6.157, 5.82], [-4.104, 10.262, 5.82], [0.0, 2.052, 5.82], [0.0, 6.157, 5.82], [-2.052, 2.053, 5.5], [-2.052, 6.158, 5.5], [-2.052, 10.262, 5.5], [-6.156, 6.158, 5.5], [2.053, 6.158, 5.5], [-1.361, 8.138, 14.064], [-1.628, 5.143, 14.271], [-2.2, 2.434, 14.495], [1.542, 7.856, 14.062], [-4.192, 8.573, 14.13], [-4.443, 5.709, 14.059], [-4.951, 2.856, 14.188], [1.171, 4.767, 14.159], [-7.68, 6.031, 14.092], [-3.803, 11.378, 14.132], [0.253, 9.335, 16.295], [-0.053, 6.505, 16.217], [-0.423, 3.605, 16.342], [-0.917, 0.682, 16.289], [-2.565, 9.804, 16.214], [-2.919, 6.94, 16.218], [-3.412, 4.105, 16.339], [-5.444, 10.162, 16.206], [-5.789, 7.264, 16.189], [-6.265, 4.473, 16.187], [-1.317, 8.135, 18.324], [-1.728, 5.262, 18.324], [-2.138, 2.388, 18.324], [1.556, 7.725, 18.324], [-4.19, 8.546, 18.324], [-4.601, 5.672, 18.324], [-5.011, 2.799, 18.324], [1.146, 4.851, 18.324], [-7.474, 6.083, 18.324], [-3.78, 11.419, 18.324], [0.325, 9.367, 20.361], [-0.086, 6.493, 20.361], [-0.496, 3.62, 20.361], [-0.906, 0.747, 20.361], [-2.548, 9.777, 20.361], [-2.959, 6.904, 20.361], [-3.369, 4.03, 20.361], [-5.422, 10.188, 20.361], [-5.832, 7.314, 20.361], [-6.243, 4.441, 20.361]]}, "structure_relaxed_by_DFT": {"cell_angstrom": [[4.105, 8.209, 0.0], [-8.209, 4.105, 0.0], [0.0, 0.0, 25.861]], "elements": ["Ti", "Ti", "Ti", "Ti", "Ti", "Al", "Al", "Al", "Al", "Al", "Ti", "Ti", "Ti", "Ti", "Ti", "Ti", "Ti", "Ti", "Ti", "Ti", "N", "N", "N", "N", "N", "Ti", "Ti", "Ti", "Ti", "Ti", "Al", "Al", "Al", "Al", "Al", "Ti", "Ti", "Ti", "Ti", "Ti", "Ti", "Ti", "Ti", "Ti", "Ti", "N", "N", "N", "N", "N", "Ag", "Ag", "Ag", "Ag", "Ag", "Ag", "Ag", "Ag", "Ag", "Ag", "Ag", "Ag", "Ag", "Ag", "Ag", "Ag", "Ag", "Ag", "Ag", "Ag", "Ag", "Ag", "Ag", "Ag", "Ag", "Ag", "Ag", "Ag", "Ag", "Ag", "Ag", "Ag", "Ag", "Ag", "Ag", "Ag", "Ag", "Ag", "Ag", "Ag"], "positions_angstrom": [[-2.056, 2.007, 11.812], [-2.084, 6.235, 11.809], [-2.137, 10.208, 11.833], [-6.105, 6.183, 11.793], [2.13, 6.114, 11.827], [-4.113, 4.086, 11.819], [-4.108, 8.187, 11.613], [-4.087, 12.348, 11.732], [-0.02, 4.113, 11.836], [0.016, 8.19, 11.749], [-2.05, 4.102, 9.806], [-2.043, 8.205, 9.721], [-6.155, 4.1, 9.774], [2.041, 4.109, 9.737], [2.058, 8.207, 9.756], [-4.106, 2.055, 9.788], [-4.108, 6.133, 9.729], [-4.101, 10.268, 9.719], [0.002, 2.066, 9.768], [0.002, 6.148, 9.785], [-2.052, 2.053, 9.761], [-2.05, 6.15, 9.757], [-2.048, 10.26, 9.767], [-6.159, 6.156, 9.75], [2.052, 6.159, 9.765], [-2.052, 2.052, 7.698], [-2.052, 6.157, 7.698], [-2.052, 10.262, 7.698], [-6.157, 6.157, 7.698], [2.052, 6.157, 7.698], [-4.105, 4.105, 7.698], [-4.105, 8.209, 7.698], [0.0, 0.0, 7.698], [0.0, 4.105, 7.698], [0.0, 8.209, 7.698], [-2.052, 4.105, 5.819], [-2.052, 8.21, 5.819], [-6.157, 4.105, 5.819], [2.052, 4.105, 5.819], [2.052, 8.21, 5.819], [-4.104, 2.052, 5.82], [-4.104, 6.157, 5.82], [-4.104, 10.262, 5.82], [0.0, 2.052, 5.82], [0.0, 6.157, 5.82], [-2.052, 2.053, 5.5], [-2.052, 6.158, 5.5], [-2.052, 10.262, 5.5], [-6.156, 6.158, 5.5], [2.053, 6.158, 5.5], [-1.366, 8.146, 13.998], [-1.607, 5.143, 14.21], [-2.234, 2.449, 14.412], [1.559, 7.851, 13.99], [-4.193, 8.579, 14.093], [-4.423, 5.72, 13.985], [-4.971, 2.875, 14.128], [1.182, 4.766, 14.107], [-7.74, 6.038, 13.97], [-3.789, 11.362, 14.078], [0.262, 9.336, 16.185], [-0.051, 6.506, 16.107], [-0.434, 3.588, 16.235], [-0.924, 0.701, 16.174], [-2.547, 9.804, 16.114], [-2.912, 6.926, 16.117], [-3.412, 4.103, 16.24], [-5.448, 10.175, 16.106], [-5.8, 7.252, 16.078], [-6.275, 4.491, 16.061], [-1.316, 8.134, 18.174], [-1.727, 5.261, 18.174], [-2.137, 2.388, 18.174], [1.557, 7.724, 18.174], [-4.19, 8.545, 18.174], [-4.6, 5.671, 18.174], [-5.01, 2.798, 18.174], [1.146, 4.85, 18.174], [-7.473, 6.082, 18.174], [-3.779, 11.418, 18.174], [0.326, 9.366, 20.212], [-0.085, 6.492, 20.212], [-0.495, 3.619, 20.212], [-0.906, 0.746, 20.212], [-2.548, 9.776, 20.212], [-2.958, 6.903, 20.212], [-3.369, 4.029, 20.212], [-5.421, 10.186, 20.212], [-5.831, 7.313, 20.212], [-6.242, 4.44, 20.212]]}, "run_times": ["search of a film's placings with PET-MAD (90 atoms): 41 s on 16 vCPUs (AMD EPYC).", "r²SCAN+rVV10 relaxation of a slab, 5 runs (40 to 90 atoms): 23 to 148 s each on 16 vCPUs (AMD EPYC, Intel Xeon)."]}